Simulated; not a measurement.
{"formula": "SnO2", "space_group": "Pbcn", "property": "point defect", "of": {"defect": "Sn vacancy"}, "method": {"name": "r²SCAN supercell at one k-point, searched from several starting structures in PBEsol, corrected for its size, and set against HSE06's band edges", "program": "VASP 6.6.1, with our DFT code for the band edges and the permittivity, and pydefect 0.10.1 for the correction", "known_error": "This sort of defect wasn't checked systematically, but donors' levels deeper than 0.1 eV were 0.4 eV from measured ones on average, and anion vacancies' 0.6 eV, and localised holes were up to 0.8 eV too deep; formation energies were 0.5 eV off for Schottky and Frenkel pairs, nearly all in halides, and a like calculation of neutral oxygen vacancies was 0.8 eV off."}, "notes": ["Charges from +4 to −4 were calculated, in a supercell of 96 atoms whose images lie 11.1 Å apart. There, at one mean-value k-point, away from Γ, VASP relaxed 77 defect structures with PBEsol, and then, with r²SCAN, the best at each charge that the defect held. A relaxation stops, often at its first step in the second functional, once it is predicted to gain under 4 meV more in the first or 8 meV in the second, and that gain is counted. One that runs out of steps may have up to 50 meV left. The size correction (after Kumagai and Oba) uses a static permittivity of 11.4 to 12.0 by axis.", "At a charge of −2 or above, the vacancy's holes can bond the anions around it in many ways. So further starting structures brought those anions together, or moved one towards the empty site. The most promising new structures, if any, were also relaxed in r²SCAN, and count where it finds them clearly lower. A still lower one isn't ruled out.", "O₂ is taken as no richer than at 1000 K and 1 bar, and all else is at 0 K.", "The remaining notes are on the crystal's structure and ground state.", "The gap of an oxide of Zn, Cd, In or tetravalent Sn in r²SCAN is often half the real one."], "caution": "Some of these results are doubtful; see the notes after them.", "values": {"host_band_gap_eV": 3.13, "stable_charges": null, "transition_levels": [{"charges": "+4/+3", "above_valence_band_eV": 0.51, "below_conduction_band_eV": 2.62}, {"charges": "+3/+2", "above_valence_band_eV": null, "below_conduction_band_eV": null}, {"charges": "+2/+1", "above_valence_band_eV": null, "below_conduction_band_eV": null}, {"charges": "+1/0", "above_valence_band_eV": 1.82, "below_conduction_band_eV": 1.31}, {"charges": "0/-3", "above_valence_band_eV": null, "below_conduction_band_eV": null}, {"charges": "-3/-4", "above_valence_band_eV": 2.93, "below_conduction_band_eV": 0.2, "kind": "hole localised at the defect"}], "formation_energy_with_fermi_level_at_valence_band_top_eV": {"+4": 3.92, "+3": 4.43, "+2": null, "+1": 6.85, "0": 8.68, "-1": 11.3, "-2": 13.62, "-3": 16.08, "-4": 19.01}, "formation_energy_with_fermi_level_in_mid_gap_eV": null, "growth_for_these_energies": {"favours_the_defect": "most", "chemical_potentials_from_elements_at_0_K_eV": {"Sn": -3.36}, "in_equilibrium_with": ["O₂ gas at 1000 K and 1 bar"]}, "opposite_growth": {"chemical_potentials_from_elements_at_0_K_eV": {"Sn": 0.0}, "in_equilibrium_with": ["elemental Sn"], "adds_to_formation_energy_eV": 3.36}, "unpaired_electrons": {"+4": 0, "+3": 1, "+2": 0, "+1": 1, "0": 0, "-3": 1, "-4": 0}}, "structure": {"cell": {"a": 4.731, "b": 5.745, "c": 5.239}, "sites": [["Sn", "4c", 0, 0.1651, 0.25], ["O", "8d", 0.2298, 0.1077, 0.5789]], "relaxed_in": "r²SCAN", "starting_structure": "a calculated one from the Open Quantum Materials Database"}, "ground_state": {"method": "r²SCAN", "program": "our DFT code", "energy_above_hull_meV_per_atom": 17, "magnetic_order": "none"}, "notes_on_the_results": {"notes": ["Aligned by the mean electrostatic potential, HSE06's valence-band top lies 0.89 eV below r²SCAN's, and its conduction-band bottom 0.14 eV above r²SCAN's, whose gap is 2.10 eV with the supercell's settings. These values leave out spin–orbit coupling, which hardly changes the ground state's gap. Unless it is said below, a deep level stays put while those edges move, so its depth changes by that edge's shift.", "The level (0/−3) isn't settled, since if the localised hole comes out too deep, it comes out too near the valence band. The crossing (0/−4) doesn't depend on that, and lies 2.58 eV above the valence-band top. At the level (−3/−4) the hole is localised on a single O (one with 2 Sn neighbours). Its energy is taken from the orbital that it empties, in the distorted cell with that orbital filled, since r²SCAN would spread it out, and moves with the valence-band top from r²SCAN to HSE06.", "At a charge of −4, its 6 nearest O (at first 2.04 to 2.11 Å away) move about 0.15 Å outwards. At a charge of 0, one O atom nearby moves 2.1 Å, into the empty site, and then has 2 O at 1.43 to 1.50 Å. At a charge of +1, with one unpaired electron and 67% of the atoms' spin on two O, one O atom nearby moves 2.7 Å, into the empty site, and then has 2 O at 1.41 to 1.48 Å. At a charge of +3, with one unpaired electron and 57% of the atoms' spin on one O, one O atom nearby moves 1.9 Å, into the empty site, and then has 2 O at 1.45 Å, while one other O atom moves 1.5 Å, and 5 atoms have between them formed 3 O–O bonds of 1.37 to 1.46 Å. At a charge of +4, one O atom nearby moves 1.9 Å, into the empty site, and then has 2 O at 1.42 Å, while one other O atom moves 1.7 Å, and 5 atoms have between them formed 3 O–O bonds of 1.33 to 1.43 Å. At a charge of −3 the defect has the localised hole. 79% of its orbital is on one O. The O's 2 bonds to Sn, of 1.93 to 1.96 Å, lengthen by 0.10 Å. Farther out, one O at 3.15 Å moves most, by 0.20 Å.", "At a charge of −2 it or the atoms near it can rearrange, but the best such structure that was found misses being stable by 0.01 eV where it comes nearest: its 6 nearest O (at first 2.04 to 2.11 Å away) move by up to 0.2 Å outwards and 0.2 Å inwards, and two O have formed a bond of 1.48 Å.", "The following capture's numbers are only for information, and aren't settled, since the energy of one of its two charges isn't. At a charge of +3 the defect can capture an electron from the conduction-band bottom, which frees 1.75 eV. The atoms then rearrange, by 9.2 amu^½ Å in mass-weighted distance, and give 1.40 eV to phonons, so the emission peaks at 0.35 eV. Of that relaxation, 0.26 eV is the correction for the cell's size, mostly for the ions' polarisation beyond it. The motion and its forces are only those within the cell. An atom moves by 1.5 Å or more, so that distance is too long if a like site lies nearer. By the forces that set off that motion, the phonons' mean energy is 45 meV, and so the Huang–Rhys factor is 31. That makes the band 0.59 eV wide at half its height in the cold, and 0.70 eV at 300 K. The two states' parabolas cross 0.02 eV up, which is the classical barrier to capture without light. Any error in HSE06's gap passes into these energies. This capture is at the level (+3/+2), 1.38 eV above the valence-band top and 1.75 eV below the conduction-band bottom. That isn't among the levels above, since the state at a charge of +2 misses being stable by 0.17 eV where it comes nearest. In that state, one O atom nearby moves 2.7 Å, into the empty site, and then has 2 O at 1.35 to 1.46 Å.", "The closed shell at a charge of +2 came out unstable beside a stable open one, from whose structure it wasn't started. So a lower form or spin of it may have been missed, and its energy and levels aren't settled. That charge may be the lowest in mid-gap, so the energy there isn't settled. By this method a hole also traps itself in the perfect crystal, by 0.66 eV, so no more than the rest of its depth binds it to the defect.", "These numbers aren't settled, and are only for information. The charges that came out stable are +4, +3, +1, 0, −3 and −4. With the Fermi level at the valence-band top, the formation energy came out at 5.82 eV at a charge of +2. Counted from the valence-band top, the runs put the level (+3/+1) at 1.21 eV and the level (0/−3) at 2.47 eV. In mid-gap the formation energy came out at 8.42 eV.", "The size correction reaches 3.8 eV, so the energy at a charge of −4 is less sure. The level (+4/+3) lies inside r²SCAN's own valence band, and would leave the gap if it moved with that edge to HSE06's. By this method, the last hole at a charge of +4 is bound hardly more deeply, if at all, than one that traps itself in the perfect crystal, which gains 0.66 eV with its self-interaction avoided. So it may belong or pass to the host, and that charge may not be stable. Only the nearest neighbours are listed, so longer bonds may be left out. HSE06 often makes so wide a gap too narrow, by a few tenths of an eV or, in the widest, by over 2 eV, so levels may lie further from one edge or both than is given, and one just inside the true gap may be missed. The edges' error also passes into the formation energies of charged states, and of those with a shallow or localised carrier.", "The remaining notes are on the crystal's structure and ground state.", "The crystal lies 17 meV per atom above another structure of this formula, one from the Materials Project in space group P4_2/mnm."]}, "run_times": {"this_property": ["Our DFT code, r²SCAN single point (12 atoms, 72 k-points): 7 s on 4 vCPUs (Intel Xeon Platinum 8488C).", "Our DFT code, HSE06 single point with band energies (12 atoms, 64 k-points, bands at 2 k-points): 21 s on 16 vCPUs (Intel Xeon 6975P-C).", "Our DFT code, r²SCAN single point with band energies (12 atoms, 128 k-points, bands at 4 k-points): 5 s on 4 vCPUs (AMD EPYC).", "Our DFT code, r²SCAN DFPT Γ-point phonons, permittivity and Born charges with their ground state (12 atoms, 120 k-points, further k-points of its own for the field's response): 2.6 min on 4 vCPUs (Intel Xeon 6975P-C).", "pydefect, finite-size charge corrections, 84 runs: 2 to 5 s each on 4 vCPUs, summing to 3.7 min.", "Its runs, timed or not, include those on the perfect crystal, and any on an element, but not those behind its hull of competing phases."]}}